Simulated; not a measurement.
{"formula": "Sc5TiZn6", "space_group": "Cmmm", "property": "surface energy and work function", "of": {"face": "(1 0 0)", "termination": "Sc5TiZn6, with Sc5TiZn6 at 2.33 Å beneath it as cut"}, "method": {"name": "r²SCAN on a slab", "program": "dft", "known_error": "In our r²SCAN tests on four faces of Fe and Ni, work functions were 0.25 to 1.0 eV too low, and Fe's mean surface energy matched measurement; other magnets' are untested."}, "notes": ["The slab was started in the crystal's magnetic order, and no other was tried at the face.", "The surface stress is rough: in our test on one face of a metal, it went from 0.8 to 1.9 N/m with the mesh and the thickness.", "The moments are sizes, for each element's outermost atoms, however deep those lie. Each is within a sphere whose radius is about 0.4 of its atom's shortest bond, so a change in that bond at the face changes the value by that alone.", "The cut breaks 21.6 Sc–Zn (2.83 to 2.89 Å), 10.8 Zn–Zn (3.28 to 3.34 Å), 8.7 Sc–Sc (3.25 to 3.38 Å), 4.3 Sc–Ti (3.26 Å) and 4.3 Ti–Zn (2.87 Å) bonds per nm², for the two new faces together.", "The slab is bare and stoichiometric. A learned potential (PET-OMat) chose its cut and starting positions, from which r²SCAN relaxed it. A reconstruction may have been missed, and no other thickness was tried.", "The remaining notes are on the crystal's structure and ground state.", "r²SCAN can give a metal moments that are too large, or that the real one lacks, and can choose the wrong order."], "structure": {"cell": {"a": 4.667, "b": 13.994, "c": 6.603}, "sites": [["Sc", "2a", 0, 0, 0], ["Sc", "4i", 0, 0.3307, 0], ["Sc", "4j", 0, 0.3376, 0.5], ["Ti", "2d", 0, 0, 0.5], ["Zn", "4l", 0, 0.5, 0.2478], ["Zn", "8n", 0, 0.1645, 0.2567]], "relaxed_in": "r²SCAN", "starting_structure": "a calculated one from the Alexandria database", "slab": {"atoms": 120, "thickness_A": 11.7, "surface_cell": {"a": 6.6, "b": 27.99, "gamma": 90.0}}}, "values": {"surface_energy_J_per_m2": 1.42, "work_function_eV": 3.87, "tensile_surface_stress_averaged_over_directions_N_per_m": 1.1, "outer_atoms_move_out_from_slab_middle_A": {"Zn": -0.09, "Sc": 0.05, "Ti": -0.27}, "moment_within_spheres_of_topmost_atoms_μB": {"Ti": 1.34}, "their_moment_within_spheres_in_the_crystal_μB": {"Ti": 1.13}}, "ground_state": {"method": "r²SCAN", "program": "dft", "energy_above_hull_meV_per_atom": 15, "magnetic_order": "antiferromagnetic"}, "run_times": {"this_property": ["The learned potential PET-OMat, first guess at the structure, which DFT may not use (24 atoms): 10 s on 4 vCPUs (AMD EPYC).", "The learned potential PET-OMat, screening and relaxations of candidate slabs, 4 runs: from 13 s (at most 96 atoms) to 3.0 min (at most 96 atoms, 13 faces) on 16 vCPUs (AMD EPYC), summing to 5.3 min.", "r²SCAN relaxation in a fixed cell, 2 runs (48 atoms, spin-polarised, cell with vacuum, 5 steps): 2.4 min (24 k-points) and 4.0 min (20 k-points) on 16 vCPUs (Intel Xeon).", "r²SCAN relaxation in a fixed cell (120 atoms, 12 k-points, spin-polarised, cell with vacuum, 4 steps): 11 min on 32 vCPUs (Intel Xeon).", "r²SCAN single point, 6 runs (spin-polarised): from 53 s (24 atoms, 480 k-points) to 19 min (120 atoms, 18 k-points, cell with vacuum) on 16 vCPUs, summing to 36 min.", "Together these used 19 vCPU-hours.", "These runs were for 3 cuts of its faces together."]}}